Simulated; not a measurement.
{"material": "amorphous SiO₂/largely crystalline HfO₂ with an oxide layer of 50% Nb and 50% Sn", "family": "dipole layers between amorphous silica and largely crystalline hafnia", "design": {"dopant": "Sn", "codopant": "Nb", "share": 50}, "added_cations_1e14_per_cm2": {"Nb": 3.63, "Sn": 3.63}, "method": "Learned potentials made this structure. NEP89 quenched the two films, and PET-MAD relaxed them, and then, with every mass set to 25 u, melted the middle of the stack at 5000 K, held it at 3200 K for 4.5 ps, cooled it to 1400 K in 9 ps and then to 100 K, and relaxed it. r²SCAN at 500 eV (PAW, Γ point, dipole correction) then relaxed it for up to 12 steps, towards 0.12 eV/Å. Atoms tagged 0 stayed where the potentials put them, and those tagged 2 moved as one body. The undoped stacks' and crystalline oxides' values were calculated beforehand in the DFT code, with the same PAW files. A threshold shift is the vacuum step of a blank, which is the same stack with a layer of HfO₂, less this stack's.", "check_against_measurements": "This method missed its check: for six elements, differences between mean shifts were 0.32 V off, where 0.25 was allowed and predicting no change gives 0.44. That supports a large change's direction, and not its size. The other quantities are unchecked. No measured shift was compared for Nb. No measured shift was compared for Sn.", "limits": "There is no silicon channel, gate metal or fixed charge, and the layer was put at the interface by hand. The potentials have no explicit long-range electrostatics. PET-MAD's energies favour large dipoles more than r²SCAN's do, so it probably exaggerates differences between layers. The slab's free faces can set its gap. The melt's height is fixed by an assumed volume for each oxide, which the added thickness mostly repeats.", "note": "This is one small glass. Its step scatters from glass to glass by 0.6 to 1.2 V, depending on the layer, so only the mean of many is a prediction. A state's shares are as the DFT code divides it among the atoms, and another division would give other shares.", "zero_of_the_shifts": "The blank only adds HfO₂ to HfO₂, which should shift nothing, yet its vacuum step lies 0.26 ± 0.05 V from that of the stack with no layer, for an unknown cause. So the zero of these shifts is unsure by about that much, and those from the blank were mostly more negative than the measured ones. This layer's mean shift is negative from the blank and positive from the stack with no layer, so the calculation doesn't show which way it moves a threshold.", "threshold_shift_of_all_cells_V": {"mean": -0.095, "standard_error": 0.073, "cells": 119, "mean_from_the_stack_with_no_layer": 0.182}, "r2SCAN": {"vacuum_step_hafnia_less_silica_eV": -1.54, "slab_gap_eV": 3.5, "highest_filled_state_shares": {"O": 0.95, "Si": 0.0, "Hf": 0.04, "Sn": 0.0, "Nb": 0.0}, "lowest_empty_state_shares": {"O": 0.35, "Si": 0.0, "Hf": 0.04, "Sn": 0.09, "Nb": 0.52}, "threshold_shift_V": -0.463, "largest_force_left_eV_per_angstrom": 0.1, "dopants": {"Nb": {"effective_coordination_number": 4.53, "oxygen_bond_angstrom": 1.906, "share_of_its_oxygens_on_Si": 0.24, "share_of_its_oxygens_on_Hf": 0.41}, "Sn": {"effective_coordination_number": 5.35, "oxygen_bond_angstrom": 2.098, "share_of_its_oxygens_on_Si": 0.15, "share_of_its_oxygens_on_Hf": 0.65}}, "Si_O_Si_bridges": 43, "oxygens_on_one_Si": 10, "O_O_bonds": 1}, "structure_from_the_learned_potentials": {"cell_angstrom": [10.5, 10.5, 30.0], "elements": "O O Si O Si Si Si O O O O Si O O O O O O O Si O Si O Si O Si Si O O Si O Si O O O O O Si O O Si O Si Si O O Si O O O O Si Si O O O Si O Si O O O O O O O O Si O Si Si O Hf O O Hf O Hf O O Hf O Hf O O O O O Hf Hf O O Hf O O O O Hf O O Hf O O O O O O O Hf Hf O O O O Hf O Hf O Hf Hf O O Hf Hf Hf O O Hf O O Hf O Hf O O O O Hf O Hf O O O O O O O O Sn O O O O Sn O Sn Nb O O O Nb Sn Nb O O Nb O O O O", "tags": "01110001101101101001010101101101101111000100010111111011000110001001110122111111122221211221121121211211112212212122222112221121222221112211212111111111111111111111111111", "positions_angstrom": [[1.367, 3.552, 9.104], [0.606, 5.783, 9.929], [4.92, 4.654, 10.114], [4.345, 5.284, 12.89], [2.68, 0.043, 7.309], [1.785, 3.06, 7.608], [7.221, 2.867, 5.993], [4.362, 9.972, 13.06], [8.843, 9.518, 11.006], [1.906, 1.447, 7.541], [6.233, 9.426, 11.311], [4.867, 8.925, 11.97], [5.672, 4.278, 8.696], [4.932, 2.753, 16.943], [5.285, 7.635, 12.837], [3.459, 10.0, 8.655], [8.802, 4.624, 14.472], [0.466, 3.497, 6.683], [2.461, 7.602, 8.635], [1.574, 3.339, 12.919], [6.526, 1.433, 5.592], [1.828, 3.911, 15.817], [8.234, 2.994, 7.345], [7.446, 10.142, 10.57], [9.153, 5.465, 6.615], [5.604, 6.164, 12.355], [7.526, 1.681, 12.458], [6.089, 9.77, 6.826], [7.416, 1.217, 10.907], [5.256, 0.29, 14.17], [8.081, 5.749, 8.933], [10.404, 9.193, 10.945], [1.637, 4.392, 11.718], [5.876, 3.805, 6.206], [8.807, 0.915, 13.094], [10.458, 7.663, 11.521], [5.652, 5.954, 10.739], [1.791, 4.698, 10.147], [10.291, 7.312, 7.928], [7.688, 7.738, 7.403], [4.943, 3.433, 7.516], [7.948, 8.042, 16.691], [8.811, 6.591, 7.736], [9.366, 3.856, 6.463], [3.839, 0.305, 6.161], [3.794, 8.524, 10.812], [5.399, 0.698, 6.558], [3.35, 5.053, 9.865], [7.065, 5.76, 12.896], [3.228, 4.691, 15.64], [0.541, 2.202, 12.486], [9.903, 6.294, 10.868], [8.268, 4.701, 12.949], [5.242, 8.067, 8.616], [8.527, 6.738, 9.993], [1.098, 3.98, 14.353], [3.756, 8.474, 9.187], [8.5, 3.417, 5.073], [6.584, 8.789, 7.993], [6.168, 1.28, 13.219], [9.468, 5.242, 12.005], [1.533, 9.385, 7.012], [3.312, 3.668, 7.306], [7.314, 9.8, 9.042], [4.986, 3.448, 11.26], [0.505, 9.265, 9.405], [5.182, 1.82, 7.748], [10.434, 0.831, 13.104], [7.784, 3.266, 12.454], [4.481, 3.653, 12.822], [1.046, 8.33, 8.191], [0.52, 10.159, 12.104], [8.447, 9.673, 23.392], [4.949, 0.609, 24.92], [3.108, 2.837, 13.072], [1.519, 0.121, 19.513], [1.342, 9.361, 21.232], [4.922, 5.364, 19.645], [8.473, 9.43, 21.148], [5.073, 9.388, 21.26], [10.277, 2.826, 20.75], [10.194, 5.541, 23.111], [1.442, 4.422, 23.396], [3.197, 0.285, 23.108], [3.195, 5.533, 23.102], [1.943, 2.4, 16.343], [10.197, 0.29, 23.1], [1.489, 7.094, 17.775], [1.558, 5.44, 19.26], [6.696, 7.009, 24.493], [1.444, 0.607, 24.921], [9.575, 2.724, 16.396], [4.968, 0.179, 19.664], [1.442, 3.05, 24.871], [1.284, 6.84, 20.74], [8.413, 0.28, 17.351], [4.941, 3.051, 24.874], [10.43, 0.82, 16.604], [3.194, 3.007, 22.914], [6.726, 1.285, 19.392], [6.737, 2.696, 20.853], [8.444, 5.861, 24.927], [3.309, 6.562, 19.363], [1.486, 4.164, 21.201], [10.196, 4.293, 19.333], [10.292, 9.261, 19.085], [10.195, 8.264, 22.914], [6.695, 8.262, 22.91], [6.719, 8.031, 20.767], [10.196, 7.011, 24.499], [4.946, 5.86, 24.916], [10.278, 1.35, 19.003], [10.197, 3.014, 22.913], [6.702, 4.122, 19.473], [3.196, 7.006, 24.489], [3.196, 8.259, 22.906], [10.197, 1.758, 24.494], [6.697, 0.29, 23.103], [6.697, 1.756, 24.498], [3.17, 2.806, 20.767], [8.496, 4.112, 21.294], [8.447, 0.608, 24.92], [1.446, 9.673, 23.392], [3.196, 1.756, 24.499], [10.119, 8.021, 20.792], [5.073, 5.351, 17.573], [8.445, 8.303, 24.866], [3.173, 7.948, 20.804], [4.945, 8.301, 24.864], [8.448, 3.049, 24.868], [4.945, 4.418, 23.396], [6.697, 5.537, 23.104], [8.446, 4.425, 23.398], [3.269, 1.422, 19.079], [8.592, 1.658, 20.962], [8.39, 6.845, 21.082], [1.448, 8.301, 24.865], [4.947, 9.672, 23.392], [4.887, 1.654, 21.065], [8.499, 0.262, 19.466], [1.448, 5.86, 24.922], [5.0, 0.1, 17.604], [6.691, 3.011, 22.917], [3.226, 9.411, 19.479], [5.369, 3.43, 14.165], [5.047, 6.886, 21.046], [8.216, 5.133, 17.441], [6.767, 9.323, 19.12], [3.469, 1.214, 16.931], [10.28, 9.245, 16.202], [6.399, 9.968, 15.0], [9.682, 6.825, 18.985], [6.709, 6.627, 19.098], [6.677, 9.722, 16.952], [1.704, 0.151, 17.415], [8.382, 5.323, 19.614], [10.386, 7.77, 17.439], [5.387, 8.029, 16.855], [0.88, 4.686, 16.887], [0.314, 0.716, 14.654], [6.484, 6.638, 17.06], [8.996, 8.209, 14.763], [5.014, 4.212, 15.897], [3.138, 4.124, 19.213], [4.11, 0.917, 15.086], [9.485, 4.54, 16.221], [1.478, 1.606, 20.929], [9.953, 6.63, 15.935], [4.851, 4.138, 21.271], [6.386, 5.585, 15.504]]}, "structure_after_r2SCAN": {"cell_angstrom": [10.5, 10.5, 30.0], "elements": "O O Si O Si Si Si O O O O Si O O O O O O O Si O Si O Si O Si Si O O Si O Si O O O O O Si O O Si O Si Si O O Si O O O O Si Si O O O Si O Si O O O O O O O O Si O Si Si O Hf O O Hf O Hf O O Hf O Hf O O O O O Hf Hf O O Hf O O O O Hf O O Hf O O O O O O O Hf Hf O O O O Hf O Hf O Hf Hf O O Hf Hf Hf O O Hf O O Hf O Hf O O O O Hf O Hf O O O O O O O O Sn O O O O Sn O Sn Nb O O O Nb Sn Nb O O Nb O O O O", "tags": "01110001101101101001010101101101101111000100010111111011000110001001110122111111122221211221121121211211112212212122222112221121222221112211212111111111111111111111111111", "positions_angstrom": [[1.367, 3.552, 9.104], [0.65, 5.773, 9.939], [4.948, 4.629, 10.128], [4.418, 5.227, 12.923], [2.68, 0.043, 7.309], [1.785, 3.06, 7.608], [7.221, 2.867, 5.993], [4.44, 9.933, 13.064], [8.865, 9.486, 11.009], [1.906, 1.447, 7.541], [6.277, 9.363, 11.312], [4.905, 8.878, 11.966], [5.672, 4.278, 8.696], [5.138, 2.636, 16.952], [5.3, 7.586, 12.834], [3.459, 10.0, 8.655], [8.941, 4.57, 14.442], [0.466, 3.497, 6.683], [2.461, 7.602, 8.635], [1.662, 3.303, 12.945], [6.526, 1.433, 5.592], [2.024, 3.792, 15.852], [8.234, 2.994, 7.345], [7.47, 10.109, 10.574], [9.153, 5.465, 6.615], [5.661, 6.119, 12.371], [7.615, 1.642, 12.464], [6.089, 9.77, 6.826], [7.468, 1.182, 10.917], [5.389, 0.194, 14.168], [8.081, 5.749, 8.933], [10.424, 9.174, 10.943], [1.681, 4.357, 11.741], [5.876, 3.805, 6.206], [8.903, 0.897, 13.103], [10.488, 7.647, 11.515], [5.687, 5.921, 10.756], [1.817, 4.674, 10.167], [10.291, 7.312, 7.928], [7.688, 7.738, 7.403], [4.943, 3.433, 7.516], [8.191, 7.924, 16.613], [8.811, 6.591, 7.736], [9.366, 3.856, 6.463], [3.839, 0.305, 6.161], [3.812, 8.516, 10.812], [5.399, 0.698, 6.558], [3.376, 5.023, 9.888], [7.127, 5.726, 12.911], [3.418, 4.574, 15.675], [0.627, 2.169, 12.529], [9.935, 6.281, 10.859], [8.334, 4.667, 12.945], [5.242, 8.067, 8.616], [8.567, 6.734, 9.977], [1.228, 3.918, 14.415], [3.756, 8.474, 9.187], [8.5, 3.417, 5.073], [6.584, 8.789, 7.993], [6.283, 1.209, 13.241], [9.508, 5.212, 11.974], [1.533, 9.385, 7.012], [3.312, 3.668, 7.306], [7.314, 9.8, 9.042], [5.036, 3.412, 11.258], [0.505, 9.265, 9.405], [5.182, 1.82, 7.748], [10.521, 0.786, 13.11], [7.841, 3.231, 12.457], [4.564, 3.602, 12.83], [1.046, 8.33, 8.191], [0.576, 10.138, 12.077], [8.745, 9.512, 23.388], [5.247, 0.447, 24.915], [3.19, 2.792, 13.086], [1.796, -0.03, 19.517], [1.636, 9.212, 21.227], [5.207, 5.221, 19.647], [8.763, 9.276, 21.133], [5.368, 9.236, 21.247], [10.551, 2.654, 20.756], [10.492, 5.38, 23.106], [1.741, 4.261, 23.392], [3.495, 0.124, 23.104], [3.493, 5.371, 23.097], [2.132, 2.267, 16.344], [10.495, 0.129, 23.096], [1.82, 6.974, 17.776], [1.833, 5.284, 19.301], [6.995, 6.847, 24.488], [1.743, 0.446, 24.916], [9.774, 2.611, 16.347], [5.256, 0.035, 19.658], [1.74, 2.888, 24.866], [1.572, 6.696, 20.761], [8.658, 0.142, 17.333], [5.24, 2.889, 24.87], [10.674, 0.712, 16.613], [3.493, 2.845, 22.91], [7.007, 1.155, 19.387], [7.014, 2.556, 20.847], [8.742, 5.7, 24.922], [3.584, 6.409, 19.395], [1.779, 4.018, 21.196], [10.47, 4.13, 19.36], [10.593, 9.1, 19.082], [10.494, 8.103, 22.909], [6.994, 8.101, 22.905], [7.01, 7.884, 20.761], [10.495, 6.85, 24.494], [5.244, 5.698, 24.911], [10.543, 1.193, 18.995], [10.495, 2.853, 22.908], [7.002, 3.986, 19.462], [3.495, 6.844, 24.485], [3.494, 8.097, 22.901], [10.496, 1.596, 24.49], [6.996, 0.128, 23.098], [6.995, 1.594, 24.494], [3.456, 2.653, 20.765], [8.774, 3.962, 21.287], [8.745, 0.446, 24.916], [1.744, 9.511, 23.387], [3.494, 1.594, 24.494], [10.412, 7.868, 20.791], [5.319, 5.238, 17.579], [8.744, 8.141, 24.862], [3.469, 7.811, 20.803], [5.243, 8.139, 24.859], [8.746, 2.888, 24.864], [5.244, 4.256, 23.391], [6.995, 5.376, 23.1], [8.744, 4.263, 23.394], [3.541, 1.279, 19.082], [8.867, 1.502, 20.961], [8.689, 6.689, 21.065], [1.746, 8.14, 24.86], [5.246, 9.51, 23.388], [5.168, 1.495, 21.062], [8.758, 0.115, 19.461], [1.746, 5.699, 24.918], [5.267, -0.014, 17.592], [6.989, 2.849, 22.913], [3.512, 9.268, 19.476], [5.476, 3.362, 14.151], [5.352, 6.735, 21.04], [8.492, 5.013, 17.413], [7.044, 9.187, 19.106], [3.702, 1.096, 16.951], [10.566, 9.117, 16.218], [6.537, 9.852, 14.974], [10.014, 6.65, 18.978], [7.018, 6.49, 19.088], [6.919, 9.588, 16.907], [1.964, 0.021, 17.414], [8.679, 5.174, 19.601], [10.72, 7.631, 17.44], [5.656, 7.899, 16.874], [1.083, 4.551, 16.934], [0.431, 0.603, 14.646], [6.757, 6.499, 17.056], [9.324, 8.097, 14.772], [5.213, 4.101, 15.91], [3.417, 3.975, 19.214], [4.265, 0.833, 15.1], [9.723, 4.425, 16.155], [1.758, 1.455, 20.927], [10.248, 6.51, 15.922], [5.153, 3.978, 21.258], [6.61, 5.438, 15.513]]}, "run_times": ["melt and quench of 2 cells with the learned potential PET-MAD, 64 runs (170 atoms): 2,131 to 8,545 s each on 4 vCPUs (AMD EPYC, Intel Xeon).", "r²SCAN relaxation, 128 runs (170 atoms): 104 to 881 s each on 16 vCPUs (AMD EPYC, Intel Xeon).", "HSE06 single point, 3 runs (170 atoms): 659 to 1,040 s each on 16 vCPUs (AMD EPYC, Intel Xeon)."]}